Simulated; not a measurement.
{"step": "N2H4* → 2 NH2*", "covered_by": "Br*, 4 in the cell, or 3.6 a nm²", "face": "Mo(110)", "about": "Part of a network of reactions for the thermal atomic layer deposition of Mo on itself. The slab was cut from the crystal at rev-vdW-DF2's lattice (a = 3.149 Å), and is 6.7 Å thick, with its lowest 50% of atoms held. In rev-vdW-DF2's tests of this slab with Cl, CO and an adatom, a finer k-mesh than the energies' moved an energy of adsorption by up to 0.03 eV (1.5%), a wider cell (where the site was the same) by 0.02 eV (0.8%), and more held layers by 0.02 eV (0.9%), where the percentages are of those energies' mean size. ", "method": "Plane-wave PAW DFT in our DFT code. rev-vdW-DF2 made the structures and vibrations, from starts that learned potentials proposed, and r²SCAN+rVV10, optB88-vdW and RPBE are single points on those structures. optB88-vdW is close kin to rev-vdW-DF2, so their agreement shows little. RPBE has no dispersion, so it binds large fragments too weakly, to the slab and to each other. A star marks what is adsorbed. Energies are electronic, with no zero-point energy unless they say so. PET-MAD ran with D3 dispersion. The slab is Mo64, with its lowest 32 atoms held, in a cell of 1.12 nm² by 22.5 Å, with a dipole correction. Its k-mesh is 2×2 shifted for structures and 3×3 for energies, which are extrapolated from a Gaussian smearing of 0.2 eV. Each energy had a search for lower electronic states. rev-vdW-DF2's also tested for a magnet, and the other methods have spin only where it found one. In a bond or a structure the slab's atoms are marked (s) and the layer's (l), and z is from the slab's highest atom under the layer alone. Atoms count as bonded within 1.22 times the sum of their covalent radii plus 0.1 Å, and hollows of different stacking aren't told apart. Wavenumbers are with the slab held still, so by the reduced mass the stretch of a bond to one of its atoms is too low, by up to about half where that atom is much the lighter. The layer is held still too, so the stretch of a heavy atom's bond to one of its light atoms can be several times too low. The layer's copies are spectators, and whatever the equation names is added to them. Every structure has that same count, which stay whole on the slab but are arranged anew, and its energy is taken against the layer alone, as its own search arranged it, which needn't be the lowest way. What is added can squeeze the spectators into the rest of a small cell, which can cost more than on a wide face at this coverage. Only a metal atom that is added, bare or in a complex, may bond to spectators, and not if one of its ligands is their like. Any other bond to one counts as another species, and so as another step. Whether such a layer would form, or last at a process's temperature, isn't tested here. Each reactant and product is at its lowest found, in a cell of its own with the whole layer.", "the_layer_alone_in_rev-vdW-DF2": {"copies_by_their_bonds": {"Br to 3 Mo": 4}}, "search": "The learned potential PET-MAD began 18 scans and 40 guesses with the bonds half made, tried tops in 112 further arrangements of the spectators, and refined the lowest. DFT tried 3 of its lowest paths, and a lower one may exist. Moves between sites, of the spectators too, are taken to be faster than the step.", "known_errors": ["Against 15 barriers of small molecules on Ru, Rh, Ir and NiAl, derived from measurements (three are those of functionals that match molecular beams, one of them RPBE), the mean absolute error was 0.41 eV (46% of the mean size) in rev-vdW-DF2, 0.50 (55%) in r²SCAN+rVV10, 0.35 (39%) in optB88-vdW and 0.16 (18%) in RPBE. On average rev-vdW-DF2 put the 7 from the gas 0.56 eV (77%) too low, the 5 splittings on the surface 0.29 eV (31%) too low and the 3 recombinations 0.28 eV (22%) too high. In rev-vdW-DF2, 29 differences between them of over 0.2 eV (0.87 on average) were 58% off, and 86% had the right sign. So rev-vdW-DF2 missed our pass mark (0.2 eV and 25%, with differences under 50% off and 85% right in sign). RPBE met it. Trends between faces are barely tested. No measured case had a halogen, a precursor or a large ligand, or was on Mo or a silicide.", "That check is of clean faces. Among spectators only two values were checked, water's binding among O on Ru and CO's barrier to burning among O on Rh (with 0.44 of a layer, against the measured 0.5), and the mean absolute error was 0.18 eV (20% of the mean size) in rev-vdW-DF2, 0.33 (37%) in r²SCAN+rVV10, 0.18 (21%) in optB88-vdW and 0.27 (30%) in RPBE. These are too few for a pass.", "A lower arrangement may exist. A fragment that is no step's reactant has seldom had such a start.", "Of 161 random states and tops on covered faces, a search twice as long from another seed found one lower by over 0.1 eV for 29 (18%), by 1.12 eV at most, and only a higher one for 25. It found one for 1 of the 2 that had none.", "In 14 random cases with no spin in the narrower cells, VASP's r²SCAN+rVV10 gave the saddles' heights over their two ends within 0.008 eV of this program's on average (1.0% of their mean size), and 0.04 eV at worst."], "outcome": "The top is a saddle that was converged on DFT's forces, with a negative curvature along its mode. DFT relaxations from its two sides gave the structures before and after it. Those could stop at 0.05 eV/Å, so either may be a shelf and no true minimum.", "top_above_the_reactants_eV": {"covered": {"rev-vdW-DF2": 0.32, "r²SCAN+rVV10": 0.39, "optB88-vdW": 0.27, "RPBE": 0.31, "range": "0.12 eV, 37% of their mean size (0.12 eV without RPBE)"}, "clean": {"rev-vdW-DF2": 0.28, "r²SCAN+rVV10": 0.39, "optB88-vdW": 0.24, "RPBE": 0.27}}, "top_above_the_free_molecule_eV": {"covered": {"rev-vdW-DF2": -1.42, "r²SCAN+rVV10": -1.48, "optB88-vdW": -1.48, "RPBE": -0.51, "range": "0.97 eV, 79% of their mean size (0.06 eV without RPBE)", "signs": "agree"}, "clean": {"rev-vdW-DF2": -1.45, "r²SCAN+rVV10": -1.49, "optB88-vdW": -1.47, "RPBE": -0.64}}, "top_above_the_products_eV": {"covered": {"rev-vdW-DF2": 2.88, "r²SCAN+rVV10": 3.08, "optB88-vdW": 2.88, "RPBE": 2.77, "range": "0.31 eV, 11% of their mean size (0.20 eV without RPBE)"}, "clean": {"rev-vdW-DF2": 2.93, "r²SCAN+rVV10": 3.17, "optB88-vdW": 2.94, "RPBE": 2.84}}, "reaction_energy_eV": {"covered": {"rev-vdW-DF2": -2.57, "r²SCAN+rVV10": -2.69, "optB88-vdW": -2.61, "RPBE": -2.45, "range": "0.24 eV, 9% of their mean size (0.12 eV without RPBE)", "signs": "agree"}, "clean": {"rev-vdW-DF2": -2.65, "r²SCAN+rVV10": -2.78, "optB88-vdW": -2.7, "RPBE": -2.57}}, "rise_of_the_top_from_the_clean_face_eV": {"rev-vdW-DF2": 0.03, "r²SCAN+rVV10": 0.01, "optB88-vdW": -0.01, "RPBE": 0.13, "range": "0.14 eV, of values near zero (0.04 eV without RPBE)", "signs": "too near zero to tell"}, "rates": {"about": "By transition-state theory, at kT/h over the highest in free energy of the top and the two sides, with no tunnelling, diffusion or count of equivalent paths. Where two fragments meet, a constant is per site, and is to be multiplied by both coverages. The adsorbate's atoms vibrate harmonically on a rigid slab, with imaginary modes and those under 50 cm⁻¹ raised to that, which understates the entropy of what is loosely bound. They leave out the layer's own vibrations and the entropy of its arrangements.", "°C": [200, 300, 400], "forward": {"rev-vdW-DF2_zero_point_change_to_the_top_eV": -0.11, "rev-vdW-DF2_prefactor_over_the_top_at_300_°C_per_s": "1.1e+13", "log10_rate_constant_per_s": {"rev-vdW-DF2": [10.8, 11.2, 11.6], "r²SCAN+rVV10": [9.9, 10.5, 11.0], "optB88-vdW": [11.2, 11.6, 11.9], "RPBE": [10.8, 11.3, 11.6], "range": [1.3, 1.1, 0.9], "range_without_RPBE": [1.3, 1.1, 0.9]}}, "backward": {"rev-vdW-DF2_zero_point_change_to_the_top_eV": -0.01, "rev-vdW-DF2_prefactor_over_the_top_at_300_°C_per_s": "1.4e+13", "log10_rate_constant_per_s": {"rev-vdW-DF2": [-17.5, -12.2, -8.4], "r²SCAN+rVV10": [-19.7, -13.9, -9.9], "optB88-vdW": [-17.6, -12.2, -8.4], "RPBE": [-16.3, -11.1, -7.5], "range": [3.4, 2.8, 2.4], "range_without_RPBE": [2.2, 1.7, 1.5]}}, "from_the_gas": {"about": "Of an ideal gas that is trapped at every collision, and then either leaves or takes this step, on 15 sites a nm². It assumes a free way to where the path begins, which may be a ready hole in the layer, so the real chance may be orders of magnitude lower.", "collisions_per_site_and_s_at_10_Pa": [14000.0, 13000.0, 12000.0], "log10_chance_per_collision_if_the_way_in_is_free": {"rev-vdW-DF2": [0.0, 0.0, 0.0], "r²SCAN+rVV10": [0.0, 0.0, 0.0], "optB88-vdW": [0.0, 0.0, 0.0], "RPBE": [0.0, -0.1, -0.3], "range": [0.0, 0.1, 0.3], "range_without_RPBE": [0.0, 0.0, 0.0]}}}, "in_rev-vdW-DF2": {"apart": {"N2H4*": "N to 1 Mo (×2)", "NH2*": "N to 2 Mo"}, "along_the_path": {"before": {"eV_against_the_top_on_the_structures_mesh": -0.27, "parting_N1–N4_Å": 1.48, "bonded": "N to 1 Mo (×2)"}, "top": {"eV_against_the_top_on_the_structures_mesh": 0.0, "parting_N1–N4_Å": 1.8, "bonded": "N to 1 Mo (×2)"}, "after": {"eV_against_the_top_on_the_structures_mesh": -2.66, "parting_N1–N4_Å": 4.54, "bonded": "N to 2 Mo (×2)"}}, "at_the_top": {"bonds_to_the_slab_Å": {"N1–Mo(s)": [2.16], "N4–Mo(s)": [2.16]}, "own_bonds_Å": {"N1–H2": 1.03, "N1–H3": 1.03, "N1–N4": 1.8, "N4–H5": 1.03, "N4–H6": 1.03}, "bader_charge_e": -0.2, "bader_charges_e": {"N1": -0.84, "H2": 0.37, "H3": 0.37, "N4": -0.85, "H5": 0.38, "H6": 0.37}, "work_function_eV": {"the_layer_alone": 4.43, "with_it": 3.8}, "wavenumbers_cm-1": "544i 130 147 154 391 394 515 522 838 909 918 930 1429 1459 3278 3284 3397 3402", "to_the_nearest_spectators_Å": ["H6–Br(l) 2.77", "H2–Br(l) 2.85", "H5–Br(l) 3.52"], "structure_Å": "N1 0.00 0.00 2.15; H2 -0.26 -0.82 2.72; H3 -0.21 0.86 2.67; N4 1.80 0.00 2.15; H5 2.02 -0.85 2.68; H6 2.05 0.83 2.72; Mo(s) -0.51 0.03 0.05; Mo(s) 2.30 -0.05 0.06; Br(l) 2.80 3.43 2.14; Br(l) -1.06 -3.48 2.10; Br(l) 4.36 -3.42 2.10"}}, "doubts": ["The barrier to getting through the layer from the gas has no estimate here, and may be what limits this step."], "run_times": ["a search for a fragment's layers with the learned potential PET-MAD (78 atoms): 1,186 s on 16 vCPUs (AMD EPYC).", "anneals by molecular dynamics, and relaxations with a learned potential, and not DFT (68 atoms): 87 s on one shared H100.", "relaxations with a learned potential, and not DFT (68 atoms): 1 s on one shared H100.", "rev-vdW-DF2 relaxation of a slab in our DFT code, 5 runs (68 atoms): 43 to 55 s each on 16 vCPUs (AMD EPYC, Intel Xeon).", "rev-vdW-DF2 single point on a slab in our DFT code, with a search for lower electronic states, 3 runs (68 to 74 atoms): 23 to 372 s each on 16 vCPUs (AMD EPYC).", "a search for a fragment's poses with the learned potential PET-MAD (70 atoms): 176 s on 16 vCPUs (AMD EPYC).", "a search for a step's saddles with the learned potential PET-MAD, 2 runs (70 to 74 atoms): 758 to 949 s each on 16 vCPUs (AMD EPYC).", "a search for a fragment's poses among spectators with the learned potential PET-MAD (74 atoms): 193 s on 16 vCPUs (AMD EPYC).", "rev-vdW-DF2 search for a saddle and its ends in our DFT code, with the learned potential PET-MAD choosing the steps (74 atoms): 1,759 s on 16 vCPUs (Intel Xeon).", "r²SCAN+rVV10 single point on a slab in our DFT code, with a search for lower electronic states, 2 runs (68 to 74 atoms): 98 to 270 s each on 16 vCPUs (AMD EPYC, Intel Xeon).", "optB88-vdW single point on a slab in our DFT code, with a search for lower electronic states, 2 runs (68 to 74 atoms): 29 to 48 s each on 16 vCPUs (AMD EPYC, Intel Xeon).", "RPBE single point on a slab in our DFT code, with a search for lower electronic states, 2 runs (68 to 74 atoms): 28 to 47 s each on 16 vCPUs (AMD EPYC).", "rev-vdW-DF2 force constants of an adsorbate by finite differences in our DFT code (74 atoms): 1,584 s on 16 vCPUs (Intel Xeon)."]}